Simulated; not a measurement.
{"formula": "TiAl", "space_group": "P4/mmm", "property": "a first look at the mean thermal expansion and, from orthorhombic up, each axis's", "method": {"name": "quasi-harmonic phonons in a learned potential, starting from the crystal as relaxed in r²SCAN", "program": "the learned potential PET-OMat", "settings": {"potential": "PET-OMat"}, "run_in": "PET-OMat", "by_quantity": ["Grüneisen parameter: PET-OMat, quasi-harmonic to first order, on a structure that the potential relaxed and DFT didn't, at 300 K", "heat capacity: PET-OMat, quasi-harmonic to first order, at constant pressure, on a structure that the potential relaxed and DFT didn't, at 300 K", "linear thermal expansion: PET-OMat, quasi-harmonic to first order, on a structure that the potential relaxed and DFT didn't, at 300 K; a mean over directions"], "in_general": "The potential, not DFT, relaxes the crystal, whose phonons are calculated with it pulled and pushed. Grüneisen's relation gives the expansion, at the volume of 0 K. A potential's phonons can change erratically with strain. Which axis expands most is often wrong. The potential gives the forces and stresses. Our own scripts relax the crystal and take its compliance and force constants by finite differences, phonopy interpolates those, and the scripts sum over the modes.", "caveats": ["This first-order formula was chosen here over the full quasi-harmonic one because it matched measured expansions better, and this crystal may have been among those compared."]}, "caution": "Some of these results are doubtful; see the notes after them.", "values": {"mean_linear_thermal_expansion_at_300_K_by_a_learned_potential_in_10⁻⁶/K": 6.8, "mean_linear_thermal_expansion_from_300_to_1000_K_by_a_learned_potential_in_10⁻⁶/K": null, "mean_Grüneisen_parameter_at_300_K_by_a_learned_potential": 1.05, "thermal_pressure_coefficient_at_300_K_by_a_learned_potential_in_MPa/K": 2.4, "Reuss_bulk_modulus_at_300_K_by_a_learned_potential_in_GPa": null, "heat_capacity_at_constant_pressure_at_300_K_by_a_learned_potential_in_J/(K·mol_of_atoms)": 22.6, "thermal_expansion_along_a_at_300_K_by_a_learned_potential_in_10⁻⁶/K": -8.7, "thermal_expansion_along_b_at_300_K_by_a_learned_potential_in_10⁻⁶/K": -8.7, "thermal_expansion_along_c_at_300_K_by_a_learned_potential_in_10⁻⁶/K": 37.8}, "structure": {"cell": {"a": 2.81, "c": 4.075}, "sites": [["Ti", "1a", 0, 0, 0], ["Al", "1d", 0.5, 0.5, 0.5]], "relaxed_in": "r²SCAN", "starting_structure": "a calculated one from the Materials Project"}, "notes_on_the_results": {"notes": ["Thermal expansion, quasi-harmonic to first order, in the learned potential PET-OMat, which learned PBE. The potential itself relaxed the crystal, to 16.23 Å³ per atom, and every value here is for that structure, which DFT didn't relax. The phonons are on a dense mesh, with the crystal pulled and pushed a little. The axes are those of its cell in P4/mmm, with a = 2.83 and c = 4.05 Å. The values along them are very unsure: the length of our pulls alone can part two equivalent directions by 10 × 10⁻⁶/K, as it did when hcp Zr was treated as orthorhombic. It leaves out electrons, spins, defects, melting and other changes of phase, and any anharmonicity beyond the modes' shift with strain. PET-OMat takes no spins as input, and learned mostly from parallel ones.", "At 300 K the mean linear coefficient is 6.8 × 10⁻⁶/K: −8.7 across c and 37.8 along c. The mean coefficient is 2.8 at 100 K, 5.9 at 200 K, 7.2 at 400 K and 7.4 at 500 K. By 700 K its length along an axis has changed by over 1.7%, beyond which this first-order theory isn't trusted. At face value, and if the crystal stays solid, it gives an average of 7.5 from 300 to 1000 K, which isn't counted as a result. The modes and the stiffness are kept as at 0 K, so a real crystal's coefficient usually rises further when hot.", "At 300 K the coefficient is the mean Grüneisen parameter, 1.05, times the heat capacity, 2.29 J/(K cm³), over three times the bulk modulus, 117.3 GPa by Reuss's bound, all at the volume that zero-point motion gives at 0 K. The first two multiply to the thermal pressure coefficient, by which the pressure rises at fixed volume: 2.40 MPa/K.", "The lowest third of the modes, at 152 cm⁻¹ on average and with 83% of their kinetic energy on Ti, have a Grüneisen parameter of 0.48, and add 1.1 × 10⁻⁶/K to the mean coefficient. For the middle third (237 cm⁻¹, 52% on Al) those are 1.22 and 2.6, and for the highest (293 cm⁻¹, 81% on Al) 1.51 and 3.1.", "If the cell were held, the thermal pressure would grow by 1.42 across c and 3.97 along c, in MPa/K. The compliances that turn that into strain, at the volume of 0 K, are S₁₁ + S₁₂ = 7.48, S₁₃ = −4.86 and S₃₃ = 13.0 per TPa.", "Zero-point motion changes the static crystal's volume by +0.44%, and warming to 300 K by a further +0.35%. The bulk modulus, 111.1 GPa in the static crystal, rises with that, where a crystal's usually falls. So the 122.1 GPa that it comes to when warm isn't counted as a result, and the coefficients, which are divided by it, are less sure. The heat capacity at 300 K is 22.5 J/(K·mol of atoms) at constant volume, and 22.6 at constant pressure."], "on_the_method": {"caveats": ["The phonons are on a dense mesh, with the crystal pulled and pushed a little. The axes are those of its cell in P4/mmm, with a = 2.83 and c = 4.05 Å. The values along them are very unsure: the length of our pulls alone can part two equivalent directions by 10 × 10⁻⁶/K, as it did when hcp Zr was treated as orthorhombic. It leaves out electrons, spins, defects, melting and other changes of phase, and any anharmonicity beyond the modes' shift with strain."]}}, "run_times": {"this_calculation": ["The learned potential PET-OMat, relaxation (2 atoms): 13 s on 4 vCPUs (AMD EPYC).", "The learned potential PET-OMat, relaxation, and quasi-harmonic phonons in supercells (2-atom unit cell): 48 s on 4 vCPUs (AMD EPYC).", "Together these used 4.1 vCPU-minutes."]}}